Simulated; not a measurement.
{"formula": "Sr2BiAlO6", "space_group": "Fm-3m", "property": "effective masses", "method": {"name": "r²SCAN without spin–orbit coupling or phonons, as the bare bands' conductivity masses, averaged over each edge's carriers at 300 K", "program": "The DFT code and BoltzTraP2 26.3.1"}, "notes": ["The distance to the next band is the least at one k-point, among the states within 0.1 eV of the edge.", "Spin–orbit coupling on its heavy atoms can change the masses markedly."], "caution": "Some of these results are doubtful; see the notes after them.", "values": {"electron_mass_mₑ": 0.23, "electron_density_of_states_mass_mₑ": 0.22, "effective_density_of_conduction_states_at_300_K_per_cm3": 2.7e+18, "conduction_bottom_at": "Γ", "distance_to_the_next_conduction_band_eV": 4.93, "hole_mass_mₑ": 1.8, "hole_density_of_states_mass_mₑ": 5.1, "effective_density_of_valence_states_at_300_K_per_cm3": 2.9e+20, "valence_top_at": "Γ", "distance_to_the_next_valence_band_eV": 0.0}, "structure": {"cell": {"a": 7.944}, "sites": [["Sr", "8c", 0.25, 0.25, 0.25], ["Bi", "4a", 0, 0, 0], ["Al", "4b", 0.5, 0.5, 0.5], ["O", "24e", 0.26, 0, 0]], "relaxed_in": "r²SCAN", "starting_structure": "a calculated one from the Materials Project"}, "ground_state": {"method": "r²SCAN", "program": "dft", "energy_above_hull_meV_per_atom": 36, "magnetic_order": "none"}, "notes_on_the_results": {"notes": ["Three bands meet at the valence top, to within 5 meV.", "The gap of these bands, 0.92 eV, is well under HSE06's with spin–orbit coupling, 1.93, so a light band's mass is probably too light.", "The remaining notes are on the crystal's structure and ground state.", "At its size, the gap in r²SCAN is typically 20 to 40% too narrow, by our tests, and can be under half the real one."], "on_the_method": {"known_error": "These bands' gap is far from HSE06's, which our tests don't cover, and a light band's mass can then be off by a factor of two or more."}}, "run_times": {"this_property": ["r²SCAN single point with band energies, 4 runs (10 atoms, 6×6×6 k-mesh): from 7 s (bands at 22 k-points) to 13 s (bands at 122 k-points) on 4 vCPUs (AMD EPYC), summing to 41 s.", "r²SCAN single point with band energies, 2 runs (10 atoms, 6×6×6 k-mesh, bands at 320 k-points): 5 to 6 s each on 16 vCPUs (AMD EPYC).", "BoltzTraP2, band interpolation and Boltzmann transport (10 atoms, 4 bands, 293 irreducible k-points): 19 s on 4 vCPUs (AMD EPYC).", "Together these used 6.9 vCPU-minutes."]}}